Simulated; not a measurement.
{"formula": "C12H12FNO3", "space_group": "P-1", "property": "refractive index and optical absorption", "method": {"name": "r²SCAN+rVV10 by independent particles, moved to HSE06's gap, without excitons, local fields, phonons or spin–orbit coupling", "program": "dft", "known_error": "In our tests on three crystals of molecules or rare-gas atoms the refractive index was 6 to 9% too high, partly because their relaxed cells are denser than the measured ones."}, "notes": ["Local fields, which are strong in a molecule or a molecular ion, would lower the index most along its bonds, and can halve the birefringence, though they hardly changed a carbonate's.", "The onsets rest on HSE06's gap, which is too narrow in such crystals, and leave out excitons, which lower a real edge and so take back much of that error, or reverse it. In our two tests, that gap lay 0.3 and 0.4 eV above the measured edge of absorption.", "Coordinates of k are in the reciprocal axes of the conventional cell.", "The remaining notes are on the crystal's structure and ground state.", "In a crystal of molecules, the gap in r²SCAN+rVV10 was typically 35 to 45% narrower than by G₀W₀ in our tests."], "values": {"refractive_index_at_long_wavelengths": 1.8, "electronic_permittivity": 3.28, "refractive_index_at_589_nm": 1.88, "refractive_index_at_589_nm_by_polarisation": {"at 33° from b": 1.52, "at 33° from a": 1.86, "at 57° from a": 2.27}, "birefringence_at_long_wavelengths": 0.58, "birefringence_at_589_nm": 0.749, "abbe_number": 9.9, "onset_of_direct_absorption_at_1_per_μm_eV": 3.21, "onset_above_band_gap_eV": 0.0, "onset_of_direct_absorption_at_10_per_μm_eV": 3.28, "direct_absorption_at_589_nm_per_μm": 0, "efficiency_of_an_ideal_solar_cell_0.5_μm_thick_by_direct_absorption_percent": 2.8}, "structure": {"cell": {"a": 7.55, "b": 7.578, "c": 9.696, "alpha": 98.79, "beta": 107.46, "gamma": 92.06}, "sites": [["C", "2i", 0.0042, 0.0204, 0.2916], ["C", "2i", 0.0306, 0.7859, 0.0479], ["C", "2i", 0.126, 0.596, 0.3857], ["C", "2i", 0.1409, 0.1962, 0.928], ["C", "2i", 0.1533, 0.0788, 0.8066], ["C", "2i", 0.1775, 0.0042, 0.2689], ["C", "2i", 0.1855, 0.8869, 0.1455], ["C", "2i", 0.3023, 0.7118, 0.4688], ["C", "2i", 0.3335, 0.5933, 0.8211], ["C", "2i", 0.3626, 0.2101, 0.4859], ["C", "2i", 0.4714, 0.6921, 0.4279], ["C", "2i", 0.475, 0.5636, 0.2997], ["H", "2i", -0.0116, 0.1097, 0.3847], ["H", "2i", 0.0249, 0.6207, 0.4446], ["H", "2i", 0.0437, 0.6946, 0.9548], ["H", "2i", 0.07, 0.6255, 0.275], ["H", "2i", 0.1512, 0.4545, 0.3723], ["H", "2i", 0.19, 0.6272, 0.7871], ["H", "2i", 0.2626, 0.2745, 1.0054], ["H", "2i", 0.2862, 0.0631, 0.7873], ["H", "2i", 0.24, 0.2256, 0.521], ["H", "2i", 0.3631, 0.5368, 0.9217], ["H", "2i", 0.427, 0.7128, 0.8378], ["H", "2i", 0.4649, 0.085, 0.3364], ["O", "2i", 0.3021, 0.8253, 0.5763], ["O", "2i", 0.339, 0.4843, 0.2047], ["O", "2i", 0.3494, 0.4632, 0.7022], ["N", "2i", 0.3428, 0.0987, 0.3617], ["F", "2i", 0.3534, 0.8741, 0.1231]], "relaxed_in": "r²SCAN+rVV10", "starting_structure": "a measured one from the Crystallography Open Database"}, "ground_state": {"method": "r²SCAN+rVV10", "program": "dft", "energy_above_hull_meV_per_atom": 242, "magnetic_order": "none"}, "notes_on_the_results": {"notes": ["Every transition is moved up by 0.69 eV, which makes the least direct gap 3.21 eV, as in HSE06. That is also its band gap.", "The transition across r²SCAN+rVV10's least direct gap, at the zone-boundary point k = (0, 0, 0.5), is allowed: its Kane energy 2|p|²/m is 1.56 eV, as a mean over polarisations.", "Some polarisation reaches 1 per μm at 3.21 eV, and each has done so by 4.25 eV. But they don't all reach it at once until 4.82 eV.", "Up to 10 eV, the mean ε₂, smoothed by 0.1 eV, has 6 peaks, of which the lowest in energy and the most prominent are 3.8 at 3.7 eV, 2.1 at 4.1 eV, 2.3 at 5.1 eV and 3.3 at 6.7 eV.", "The mean indices, the absorption, its onsets and the efficiency are from n and k averaged over the three principal polarisations, whose permittivities are the eigenvalues of the complex tensor. The electronic permittivity is the mean of those eigenvalues in the static limit, and so needn't be the mean index squared.", "At photon energies where a polarisation has a negative ε₁ and an ε₂ under 0.05, it reflects light and hardly absorbs it, so its k counts as zero in the absorption, the onsets and the efficiency.", "The remaining notes are on the crystal's structure and ground state.", "Its volume ends 6% smaller than in the measured structure from which it began. The calculation leaves out thermal and zero-point expansion."]}, "run_times": {"this_property": ["HSE06 single point with band energies (58 atoms, 18 k-points, bands at 6 k-points): 26 s on 32 vCPUs (Intel Xeon).", "r²SCAN+rVV10 single point with independent-particle optics (58 atoms, 36 k-points, 222 bands, k·p interpolation between the k-points): 76 s on 16 vCPUs (Intel Xeon).", "r²SCAN+rVV10 single point with independent-particle optics (58 atoms, 36 k-points, 1 k-point for the optics, 79 empty bands): 33 s on 16 vCPUs (Intel Xeon).", "Together these used 43 vCPU-minutes."]}}